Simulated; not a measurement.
{"formula": "Rh8Ir", "space_group": "I4/mmm", "property": "orbital make-up of the electronic states", "method": {"name": "r²SCAN, with Löwdin's projections of the states", "program": "our DFT code", "known_error": "In our tests on 61 crystals, our DFT code and VASP agreed within 0.05 eV on a centre and 1 point on a share nine times in ten, but another choice of orbitals often changes a share by 10 to 60% of itself, and typically moves a centre by 0.1 eV, or by 0.3 for an early metal's d and 0.7 for a metal's p."}, "notes": ["Our DFT code projects the states on free atoms' orbitals, made orthogonal by Löwdin's method, and our own script averages over energy, so counts and shares are approximate.", "A shell's centre is the mean energy of the middle 80% of its filled states, over all its element's atoms, and its marks are the means around their 10% and 90% points. Its count includes its share of the bonds, so a formally empty shell has one too.", "Energies are from the Fermi level, and states are counted down to −12 eV. A shell may have gaps between its marks, so its centre is a mean and needn't be a level. Weight in a distant band can pull a mark far out, and the centre too.", "Densities of states are of both spins, and are converged to about 5%, except beside narrow peaks and in dips. Those at the Fermi level are averaged over about 0.1 eV, so beside a steep edge they take in its tail.", "The rest of the states lies in shells that aren't named, such as most elements' outer s, or in no orbital, as between the atoms. Most metals' empty p shells aren't projected on, so their neighbours' counts and shares take in part of that weight.", "These states are calculated without spin–orbit coupling, which would split Ir 5d."], "structure": {"cell": {"a": 8.07, "c": 3.806}, "sites": [["Rh", "8h", 0.3347, 0.3347, 0], ["Rh", "8i", 0.3327, 0, 0], ["Ir", "2a", 0, 0, 0]], "relaxed_in": "r²SCAN", "starting_structure": "a calculated one from the Open Quantum Materials Database"}, "values": {"filled_shells": {"Rh 4d": {"electrons_per_atom": 8.1, "centre_eV": -3.18, "lower_mark_eV": -5.7, "upper_mark_eV": -0.8}, "Ir 5d": {"electrons_per_atom": 7.8, "centre_eV": -3.79, "lower_mark_eV": -6.0, "upper_mark_eV": -0.9}}, "states_at_the_fermi_level_per_eV_per_atom": 1.11, "mean_states_per_eV_per_atom_in_ranges_from_the_fermi_level": {"−1.5 to 0 eV": 1.21, "−0.3 to 0 eV": 1.05, "0 to 0.3 eV": 1.34, "0 to 1.5 eV": 1.07}, "shares_at_the_fermi_level_percent": {"Rh 4d": 84, "Ir 5d": 11, "the rest": 5}, "states_at_the_fermi_level_per_eV_per_atom_of_its_element": {"Rh 4d": 1.05, "Ir 5d": 1.12}}, "ground_state": {"method": "r²SCAN", "program": "our DFT code", "energy_above_hull_meV_per_atom": 0, "magnetic_order": "none"}, "notes_on_the_results": {"notes": ["Within 1.5 eV of the Fermi level the density of states, per eV and atom and averaged over about 0.1 eV, is highest (1.97) at +0.50 eV. Within 1.5 eV of the Fermi level it is lowest (0.22) at the upper end of that range."]}, "run_times": {"this_property": ["Our DFT code, r²SCAN single point with density of states (9 atoms, 10×10×10 k-mesh, 19×19×19 k-mesh for the density of states): 38 s on 16 vCPUs (AMD EPYC)."]}}